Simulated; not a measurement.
{"formula": "ZnWO4", "space_group": "P2/c", "property": "surface energy and band edges", "of": {"face": "(0 1 1)", "termination": "O, with Zn at 0.10 Å beneath it as cut"}, "method": {"name": "r²SCAN on a slab, with HSE06 for the band edges that are marked so", "program": "dft", "known_error": "In our tests on ten faces, ionisation energies were on average 0.4 eV off in HSE06 and 0.8 in r²SCAN, and up to 1.1 and 1.7 too low (MgO), and seven faces' affinities 0.3 and 0.4 eV off on average, and up to 0.9 and 1.2; the surface energy is untested."}, "notes": ["The cut breaks 11.3 Zn–O (2.03 to 2.07 Å) and 5.7 W–O (2.14 Å) bonds per nm², for the two new faces together.", "The slab is bare and stoichiometric. A learned potential (PET-OMat) chose its cut and starting positions, from which r²SCAN relaxed it, with its middle held. A reconstruction may have been missed.", "The values leave out spin–orbit coupling.", "The remaining notes are on the crystal's structure and ground state.", "In a wide-gap oxide of Ti, V, Nb, Ta, Mo or W, the gap in r²SCAN is typically 0 to 15% below the measured edge of absorption, by our tests."], "caution": "The crystal's structure or ground state is in some doubt; see the notes after the results.", "structure": {"cell": {"a": 4.675, "b": 5.725, "c": 4.912, "beta": 90.57}, "sites": [["Zn", "2e", 0, 0.1797, 0.25], ["W", "2f", 0.5, 0.683, 0.25], ["O", "4g", 0.2438, 0.124, 0.5969], ["O", "4g", 0.2832, 0.394, 0.0635]], "relaxed_in": "r²SCAN", "starting_structure": "a measured one from the Crystallography Open Database", "slab": {"atoms": 60, "thickness_A": 18.6, "surface_cell": {"a": 4.67, "b": 7.54, "gamma": 90.4}}}, "values": {"surface_energy_J_per_m2": 0.85, "ionisation_energy_eV": 7.01, "electron_affinity_eV": 3.71, "ionisation_energy_hse06_eV": 7.79, "electron_affinity_hse06_eV": 3.38, "gap_at_face_eV": 3.29, "tensile_surface_stress_averaged_over_directions_N_per_m": 0.4, "outer_atoms_move_out_from_slab_middle_A": {"O": -0.05}}, "ground_state": {"method": "r²SCAN", "program": "dft", "energy_above_hull_meV_per_atom": 0, "magnetic_order": "none"}, "notes_on_the_results": {"notes": ["The remaining notes are on the crystal's structure and ground state.", "Learned potentials relaxed some other structures of this formula and put them higher, and DFT didn't calculate them, so one may still be lower."]}, "run_times": {"this_property": ["The learned potential PET-OMat, first guess at the structure, which DFT may not use (12 atoms): 7 s on 4 vCPUs (AMD EPYC).", "The learned potential PET-OMat, screening and relaxations of candidate slabs, 3 runs (at most 128 atoms): from 73 s (1 face) to 5.0 min (14 faces) on 16 vCPUs (Intel Xeon), summing to 8.1 min.", "r²SCAN relaxation in a fixed cell, 6 runs (cell with vacuum): from 23 s (24 atoms, 16 k-points, 6 steps) to 3.1 min (36 atoms, 12 k-points, 10 steps) on 16 vCPUs, summing to 11 min.", "r²SCAN single point, 7 runs: from 4 s (12 atoms, 5×5×5 k-mesh) to 16 s (24 atoms, 25 k-points, cell with vacuum) on 4 vCPUs (AMD EPYC), summing to 66 s.", "r²SCAN single point, 5 runs (cell with vacuum): from 12 s (36 atoms, 15 k-points) to 43 s (60 atoms, 15 k-points) on 16 vCPUs, summing to 2.2 min.", "r²SCAN single point with band energies, 3 runs (cell with vacuum): from 30 s (36 atoms, 25 k-points, bands at 38 k-points) to 2.4 min (60 atoms, 15 k-points, bands at 29 k-points) on 16 vCPUs, summing to 4.7 min.", "r²SCAN single point with band energies, 2 runs (12 atoms, bands at 1 k-point): 3 s (48 k-points) and 3 s (54 k-points) on 4 vCPUs (AMD EPYC).", "HSE06 single point with band energies (12 atoms, 48 k-points, bands at 5 k-points): 79 s on 16 vCPUs (Intel Xeon).", "HSE06 single point, 3 runs (cell with vacuum): from 86 s (24 atoms, 9 k-points) to 5.7 min (36 atoms, 6 k-points) on 16 vCPUs, summing to 12 min.", "Together these used 11 vCPU-hours.", "These runs were for 3 cuts of its faces together."]}}